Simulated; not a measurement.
{"formula": "ScGaO3", "space_group": "C2/c", "property": "Bader charges", "method": {"name": "r²SCAN, with Bader's analysis of the density", "program": "our DFT code", "known_error": "In our tests on over 100 crystals, our DFT code's and VASP's mean charges of an element differed by 0.01 e in the median, and by about 0.3 e at most, in perchlorates, where our DFT code's match a calculation with all the electrons."}, "notes": ["A Bader charge is not an oxidation state: in a salt it's usually smaller, and in an alloy it also counts how the atoms share the space.", "Our own script averages the atoms' charges, and gives any maximum of the density on a bond between two like atoms of a non-metal or metalloid to those atoms.", "The remaining notes are on the crystal's structure and ground state.", "The gap in r²SCAN is typically 20 to 30% too narrow, by our tests."], "caution": "The crystal's structure or ground state is in some doubt; see the notes after the results.", "values": {"mean_charges_e": {"Sc": 2.13, "Ga": 1.94, "O": -1.36}, "mean_basin_volumes_Å3": {"Sc": 8.4, "Ga": 8.7, "O": 13.9}}, "structure": {"cell": {"a": 9.753, "b": 9.09, "c": 5.386, "beta": 100.11}, "sites": [["Sc", "4e", 0, 0.0962, 0.25], ["Sc", "4e", 0, 0.7189, 0.25], ["Ga", "8f", 0.1952, 0.4077, 0.3], ["O", "8f", 0.1113, 0.0919, 0.6246], ["O", "8f", 0.1132, 0.2548, 0.1121], ["O", "8f", 0.1381, 0.4243, 0.6118]], "relaxed_in": "r²SCAN", "starting_structure": "a calculated one from the Alexandria database"}, "ground_state": {"method": "r²SCAN", "program": "our DFT code", "energy_above_hull_meV_per_atom": 7, "magnetic_order": "none"}, "notes_on_the_results": {"notes": ["The remaining notes are on the crystal's structure and ground state.", "The crystal lies 7 meV per atom above another structure of this formula, one from the Materials Project in space group P6_3cm."]}, "run_times": {"this_property": ["Our DFT code, r²SCAN single point with Bader charges (20 atoms, 180 k-points): 7 s on 16 vCPUs (AMD EPYC)."]}}